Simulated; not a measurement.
{"formula": "NbPtGe", "space_group": "P-62m", "property": "relaxed structure and formation energy", "method": {"name": "r²SCAN", "program": "our DFT code", "known_error": "On alloys and other crystals with few anions or none in our tests, it missed measured formation enthalpies by 0.05 eV per atom and volumes by 1.5% on average. Its competing phases and elements may have used any of our builds. Put on one zero, their energies agreed within 0.13 meV per atom in nine of ten, but about one magnetic run in fifty ended in another state."}, "notes": ["A learned potential took the relaxation's first steps, and DFT finished it. No distortion of lower symmetry was looked for, except any that an order of spins or orbitals brings, so the crystal may be unstable against one.", "The values with spin–orbit coupling rest on a further run, with no atom moved and the spins started along c. All the others leave it out. In our tests on six compounds, our DFT code and VASP differed by 0.01 eV per atom on average in the coupling's effect on the formation energy.", "The hull is built from a list of measured and predicted phases of these elements, in the same method. Most of those were relaxed by a learned potential and then loosely by DFT, which in a few left the potential's cell as it was.", "In our tests the cohesive energies of 22 transition metals missed by 0.4 eV per atom on average, and a compound carries its elements' errors in proportion.", "The states at the Fermi level are averaged over about 0.1 eV.", "A label such as Ge1 counts that element's sites, in the structure's order.", "The formation energy is relative to bcc Nb, fcc Pt and diamond Ge.", "r²SCAN can give a metal moments that are too large, or that the real one lacks, and can choose the wrong order."], "caution": "Some of these results are doubtful; see the notes after them.", "values": {"formation_energy_eV_per_atom": -0.542, "energy_above_hull_meV_per_atom": 41, "cohesive_energy_eV_per_atom": 5.87, "band_gap_eV": 0.0, "states_at_fermi_level_per_eV_per_atom": 0.31, "unenhanced_sommerfeld_coefficient_mJ_per_K2_per_mol_of_atoms": 0.74, "density_g_per_cm3": 12.39, "volume_Å3_per_atom": 16.11, "magnetic_order": "antiferromagnetic", "kind_of_order_is_decided_in_this_method": true, "net_moment_μB_per_formula_unit": 0.0, "formation_energy_with_spin_orbit_eV_per_atom": -0.53, "band_gap_with_spin_orbit_eV": 0.0, "states_at_fermi_level_with_spin_orbit_per_eV_per_atom": 0.34, "dimensions_of_bonding": 3, "is_polar": false, "nearest_neighbours_Å": {"Pt–Ge": 2.45, "Nb–Ge": 2.69}, "neighbours": {"Nb": "5 Ge (1 at 2.69 and 4 at 2.78 Å), 6 Pt (2 at 2.91 and 4 at 3.06 Å) and 4 Nb at 3.42 Å", "Pt": "4 Ge (2 at 2.45 and 2 at 2.59 Å), 6 Nb (2 at 2.91 and 4 at 3.06 Å) and 2 Pt at 2.94 Å [distorted cuboctahedron]", "Ge1": "6 Pt at 2.59 Å and 3 Nb at 2.69 Å", "Ge2": "3 Pt at 2.45 Å and 6 Nb at 2.78 Å"}, "shortest_distances_of_other_pairs_Å": {"Ge–Ge": 3.77}, "lowest_mixture_of_other_formulas": [{"formula": "Nb5Ge3", "space_group": "I4/mcm", "share_of_atoms": 0.41, "formation_energy_eV_per_atom": -0.555, "structure_is_from": "Alexandria"}, {"formula": "PtGe", "space_group": "Pnma", "share_of_atoms": 0.359, "formation_energy_eV_per_atom": -0.471, "structure_is_from": "the Materials Project"}, {"formula": "NbPt2", "space_group": "Immm", "share_of_atoms": 0.231, "formation_energy_eV_per_atom": -0.77, "structure_is_from": "the Materials Project"}], "energy_above_that_mixture_meV_per_atom": 32}, "measured": ["Measured on NbPtGe (Pnma): band gap 0 eV (metallic, no gap)."], "structure": {"cell": {"a": 6.532, "c": 3.925}, "sites": [["Nb", "3f", 0.4112, 0, 0], ["Pt", "3g", 0.7404, 0, 0.5], ["Ge", "1a", 0, 0, 0], ["Ge", "2d", "1/3", "2/3", 0.5]], "relaxed_in": "r²SCAN", "before_relaxation": {"source": "a calculated one from the Open Quantum Materials Database", "space_group": "P-62m", "cell": {"a": 6.591, "c": 3.925}, "sites": [["Nb", "3f", 0.4097, 0, 0], ["Pt", "3g", 0.7395, 0, 0.5], ["Ge", "1a", 0, 0, 0], ["Ge", "2d", "1/3", "2/3", 0.5]]}}, "repeats": [{"of": "relaxation and ground state", "report": ["VASP relaxed NbPtGe again in r²SCAN, from our DFT code's structure but with its own starting spins, with VASP's own PAW files and energies of the elements. Our DFT code's values are in brackets.", "It has space group P-62m, with a = 6.535 Å (6.532 Å), c = 3.923 Å (3.925 Å).", "Formation energy: −0.547 eV per atom (−0.542).", "Volume: 16.12 Å³ per atom (16.11).", "Gap: 0.00 eV (0.00).", "Net moment: 0.00 μB per formula unit (0.00).", "Largest site moment: 0.52 μB (0.52).", "Magnetism: antiferromagnetic, with no net moment. Spins are opposed in 2/3 of the Nb–Nb pairs at 3.42 Å and in all at 3.92 Å. The moments within atomic spheres, whose radii are about 0.4 of each atom's shortest bond and so grow with it, are Nb ±0.50 μB.", "This is the lowest state found from seven collinear starts. On the structure relaxed from parallel spins, rougher runs with fewer k-points give the states these energies in meV per Nb, by the share of Nb–Nb pairs that are opposed: this order (2/3 at 3.43 Å, all at 3.90 Å and none at 4.64 Å), −6.0; 2/3 at 3.43 Å, all at 3.90 Å and 2/3 at 4.64 Å, −4.4; parallel (0.2 μB on Nb), 0; no moments, +4.6. With each relaxed and with the full k-points, this state lies 9.5 meV per Nb below parallel spins. The list leaves out further states, from +5.7 up.", "This order shifts atoms by up to 0.01 Å, which is averaged out in the structure above."], "run_times": {"this_calculation": ["The learned potential PET-OMat, finite-difference Hessian to precondition DFT's relaxation, 3 runs: from 7 s (9 atoms) to 8 s (18 atoms) on 4 vCPUs (Intel Xeon), summing to 22 s."]}}], "notes_on_the_results": {"notes": ["The crystal lies 41 meV per atom above another structure of this formula, one from the Materials Project in space group Pnma. That structure has a formation energy of −0.583 eV per atom and 16.0 Å³ per atom, and is listed with 12 atoms in its primitive cell. On its own mesh of k-points, that structure's gap is zero in r²SCAN. The Materials Project or the COD lists a sample in that space group.", "In its magnetic order, a distortion shifts atoms by up to 0.01 Å, which is averaged out in the structure that is given."]}, "run_times": {"relaxation_and_ground_state": ["The learned potential PET-MAD, first guess at the structure, which DFT may not use (9 atoms): 10 s on 4 vCPUs (AMD EPYC).", "Our DFT code, r²SCAN single point, 9 runs: from 6 s (9 atoms, 243 k-points, light settings) to 77 s (18 atoms, 135 k-points, spin-polarised, light settings) on 4 vCPUs, summing to 4.3 min.", "Our DFT code, r²SCAN single point, 6 runs (spin-polarised): from 32 s (18 atoms, 180 k-points, light settings) to 1.9 min (18 atoms, 512 k-points) on 16 vCPUs (Intel Xeon), summing to 5.8 min.", "Our DFT code, r²SCAN relaxation, 2 runs (spin-polarised, 5 steps): 42 s (9 atoms, 360 k-points) and 81 s (18 atoms, 144 k-points) on 16 vCPUs (Intel Xeon).", "Our DFT code, r²SCAN single point with band energies (18 atoms, 512 k-points, bands at 141 k-points, spin-polarised): 3.0 min on 16 vCPUs (Intel Xeon).", "Our DFT code, r²SCAN single point with density of states (18 atoms, 75 k-points, 600-point k-mesh for the density of states, spin-polarised): 89 s on 16 vCPUs (Intel Xeon).", "Our DFT code, r²SCAN+SOC single point with density of states (18 atoms, 75 k-points, 600-point k-mesh for the density of states): 2.9 min on 16 vCPUs (Intel Xeon).", "Together these used 4.3 vCPU-hours."]}}